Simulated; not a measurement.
{"formula": "CoGaSn", "space_group": "I4/mmm", "property": "Mössbauer parameters", "of": {"nucleus": "119Sn"}, "method": {"name": "r²SCAN", "program": "dft", "known_error": "In our tests its isomer shifts missed 27 measured ones by 0.12 mm/s on average, and its splittings were typically a quarter off, and too large for tin(II)."}, "notes": ["The parameters are for atoms at rest. Velocities are for the γ ray of 23.87 keV. The splitting has the sign of eQVzz, for the excited level's tabulated quadrupole moment Q of −132 mb (Stone, IAEA, INDC(NDS)-0833, 2021).", "The hyperfine field rests on the calculated magnetic order, leaves out its orbital and dipolar parts, and isn't given as a value. At Sb in Pd₂MnSb it was 15% too large (Phys. Rev. C 13, OSTI 7362589).", "The isomer shift is against CaSnO₃ or SnO₂, from the density at the nucleus by a straight line that is fitted to the measured shifts of 27 sites. How well it ranks similar crystals hasn't been tested.", "Spin–orbit coupling is left out, which can move the gradients at and beside Sn. In our tests it moved some heavy elements' by next to nothing, and Bi's in Bi₂Se₃ by over half.", "The gradients are those of the magnetic state, whose order, uneven filling of the orbitals or slight distortion can give a site a gradient or an asymmetry that the structure's symmetry forbids.", "The remaining notes are on the crystal's structure and ground state.", "r²SCAN puts the magnetic metals Cr, Fe and Co too low in energy beside many of their compounds, so one that has been made can seem unstable, most of all where that element is among its competing phases. r²SCAN puts grey tin, the reference for Sn, about 0.1 eV per atom too far below white tin, the metal (against the real difference in Mehl et al., arXiv:2010.07168). So a metal's formation energy can be about 0.1 eV too high for each Sn atom, as our fit to measured intermetallics also finds, with a wide scatter. That changes its energy above the hull only where elemental Sn is a competing phase."], "caution": "The crystal's structure or ground state is in some doubt; see the notes after the results.", "structure": {"cell": {"a": 3.912, "c": 12.564}, "sites": [["Co", "4e", 0, 0, 0.1113], ["Ga", "4c", 0, 0.5, 0], ["Sn", "4e", 0, 0, 0.3173]], "relaxed_in": "r²SCAN", "starting_structure": "a calculated one from the Alexandria database"}, "values": {"sites": {"Sn": {"isomer_shift_mm_per_s": 1.95, "quadrupole_splitting_mm_per_s": 0.9, "Vzz_1e21_V_per_m2": -10.9, "asymmetry": 0.0, "Vzz_axis": "along c (towards a neighbouring Co)", "contact_hyperfine_field_T": null}}}, "ground_state": {"method": "r²SCAN", "program": "dft", "energy_above_hull_meV_per_atom": 165, "magnetic_order": "antiferromagnetic"}, "notes_on_the_results": {"notes": ["At Sn the calculation gives a contact hyperfine field of size 11.2 T.", "By Löwdin's projections, Sn's valence shell holds 1.40 s and 2.56 p electrons, of which the p orbital along the axis of Vzz holds 0.89 electrons, and the two across it 0.83 each on average. These counts move charge from anions to cations, so they compare only between sites with like neighbours, and to about 0.03 electron. In our tests an imbalance of under 0.2 electron followed the gradient poorly. In a few test crystals an s electron was worth about +3.6 mm/s of shift, and a p electron −0.4.", "The remaining notes are on the crystal's structure and ground state.", "DFT often gives a metal weak moments that the real one lacks, so this one's may not be real."]}, "run_times": {"this_property": ["r²SCAN single point with electric field gradients, 2 runs (12 atoms, spin-polarised): 40 s (540 k-points) and 75 s (972 k-points) on 16 vCPUs (AMD EPYC).", "r²SCAN single point (12 atoms, 588 k-points, spin-polarised): 79 s on 16 vCPUs (AMD EPYC).", "Together these used 52 vCPU-minutes."]}}